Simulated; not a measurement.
{"formula": "MgMnGa2O6", "space_group": "R3", "property": "band gap", "method": {"name": "HSE06, without phonons or spin–orbit coupling", "program": "dft", "known_error": "In our tests on 44 magnetic insulators of 3d metals, HSE06 missed the measured gap, mostly an edge of absorption, by 0.7 eV on average, and was usually too wide."}, "notes": ["Whether the gap is direct is judged in the zone of the magnetic cell, which is twice as large as the crystal's primitive cell and folds its bands.", "Excitations within a partly filled d shell can absorb light far below this gap.", "The remaining notes are on the crystal's structure and ground state.", "r²SCAN+U can choose the wrong magnetic order, or give one to a crystal that really has none."], "structure": {"cell": {"a": 4.978, "c": 13.484}, "sites": [["Mg", "3a", 0, 0, 0], ["Mn", "3a", 0, 0, 0.4882], ["Ga", "3a", 0, 0, 0.2841], ["Ga", "3a", 0, 0, 0.7919], ["O", "9b", 0.0125, 0.7137, 0.3967], ["O", "9b", 0.0241, 0.3459, 0.5581]], "relaxed_in": "r²SCAN+U (U = 1.7 eV on Mn)", "starting_structure": "a calculated one from the Alexandria database"}, "values": {"band_gap_eV": 4.12, "gap_type": "indirect", "least_direct_gap_eV": 4.2, "sizes_of_the_largest_moments_within_atomic_spheres_μB": {"Mn": 2.67}}, "ground_state": {"method": "r²SCAN+U", "program": "dft", "energy_above_hull_meV_per_atom": 26, "band_gap_eV": 2.92, "magnetic_order": "antiferromagnetic"}, "run_times": {"this_property": ["HSE06 single point with band energies (20 atoms, 48 k-points, bands at 10 k-points, spin-polarised): 2.0 min on 16 vCPUs (AMD EPYC)."]}}